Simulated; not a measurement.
{"formula": "Ag3NbBr2Cl6", "space_group": "C2/m", "property": "electric field gradients and quadrupole couplings", "method": {"name": "r²SCAN+rVV10", "program": "dft", "known_error": "In our tests on 74 crystals, 83 quadrupole couplings of various elements lay typically 10% from the measured ones, and within 25% four times in five, though small ones can be far off."}, "notes": ["The gradients are for atoms at rest. Vzz is the tensor's principal value of largest size. A coupling is the size of eQVzz/h, for the isotope's tabulated quadrupole moment Q (Stone, IAEA, INDC(NDS)-0833, 2021). A site's number counts its element's sites in the structure's order.", "The remaining notes are on the crystal's structure and ground state.", "r²SCAN+rVV10 puts Cu's and Ag's filled d levels too high, so such a compound's gap is typically 1 to 2 eV too narrow, and can close."], "caution": "Some of these results are doubtful; see the notes after them.", "structure": {"cell": {"a": 14.436, "b": 7.297, "c": 5.741, "beta": 94.52}, "sites": [["Ag", "2a", 0, 0, 0], ["Ag", "4f", 0.25, 0.25, 0.5], ["Nb", "2d", 0, 0.5, 0.5], ["Br", "4i", 0.1797, 0, 0.2152], ["Cl", "4i", 0.3759, 0, 0.7452], ["Cl", "8j", 0.0771, 0.2679, 0.7329]], "relaxed_in": "r²SCAN+rVV10", "starting_structure": "a calculated one from the Alexandria database"}, "values": {"sites": {"Ag1": {"Vzz_1e21_V_per_m2": -4.31, "asymmetry": 0.08}, "Ag2": {"Vzz_1e21_V_per_m2": -8.62, "asymmetry": 0.47}, "Nb": {"Vzz_1e21_V_per_m2": -3.13, "asymmetry": 0.2, "isotope": "93Nb", "quadrupole_coupling_size_MHz": 24.2, "highest_NQR_line_MHz": 4.03}, "Br": {"Vzz_1e21_V_per_m2": -20.6, "asymmetry": 0.71, "isotope": "79Br", "quadrupole_coupling_size_MHz": 154, "highest_NQR_line_MHz": 83.2}, "Cl1": {"Vzz_1e21_V_per_m2": 5.38, "asymmetry": 0.29, "Vzz_axis": "at 14° to its shortest bond (to Nb)", "isotope": "35Cl", "quadrupole_coupling_size_MHz": 10.6, "highest_NQR_line_MHz": 5.39}, "Cl2": {"Vzz_1e21_V_per_m2": 7.37, "asymmetry": 0.82, "Vzz_axis": "at 13° to its shortest bond (to Nb)", "isotope": "35Cl", "quadrupole_coupling_size_MHz": 14.6, "highest_NQR_line_MHz": 8.05}}}, "ground_state": {"method": "r²SCAN+rVV10", "program": "dft", "energy_above_hull_meV_per_atom": 30, "magnetic_order": "none"}, "notes_on_the_results": {"notes": ["By Löwdin's projections, Cl1's p orbital along the axis of Vzz holds 1.72 electrons, and the two across it 1.81 each on average; Cl2's p orbital along the axis of Vzz holds 1.71 electrons, and the two across it 1.83 each on average. These counts move charge from anions to cations, so they compare only between sites with like neighbours, and to about 0.03 electron. In our tests an imbalance of under 0.2 electron followed the gradient poorly.", "Where the asymmetry is near 1, Vzz's sign and axis say little."]}, "run_times": {"this_property": ["r²SCAN+rVV10 single point with electric field gradients (12 atoms, 120 k-points): 15 s on 16 vCPUs (Intel Xeon).", "r²SCAN+rVV10 single point (12 atoms, 120 k-points): 14 s on 16 vCPUs (Intel Xeon).", "Together these used 7.7 vCPU-minutes."]}}